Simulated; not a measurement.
{"title": "First ligand exchange, on hydroxylated wurtzite ZnO(10-10), with 3.0 terminal OH, 3.0 bridging OH and 3.0 H₂O per nm²: ZnEt₂ binds at O–H and loses Et as C₂H₆", "sort": "first ligand exchange", "process": "Steps of this sort occur in a precursor's half-cycle of atomic layer deposition. These molecules and this surface are one of many combinations that were calculated for comparison, and need not be a working process.", "equation": "O–H* + ZnEt₂ → O–ZnEt* + C₂H₆", "notation": "A star marks what is bound to the surface. Et is ethyl.", "surface": "hydroxylated wurtzite ZnO(10-10), with 3.0 terminal OH, 3.0 bridging OH and 3.0 H₂O per nm²", "molecules": ["ZnEt₂, diethylzinc (DEZ)", "C₂H₆, ethane"], "series": [{"series": "on several surfaces: ZnEt₂ binds at X–H and loses Et as C₂H₆", "what_changes": "the surface", "here": "hydroxylated wurtzite ZnO(10-10), with 3.0 terminal OH, 3.0 bridging OH and 3.0 H₂O per nm²"}], "method": {"slab": "The slab was cut from the bulk crystal, with 4 bilayers, of which the lowest 2 are held. Water was partly split on it, at places that were sought with the learned potential PET-MAD and ranked in r²SCAN+rVV10. Its back has the same ending, which is held too. The cell has r²SCAN+rVV10's own lattice constants. For this record DFT relaxed all but the 88 held atoms of the slab's 176 (Zn₆₄H₃₂O₈₀), in a periodic cell of 12.90 by 10.39 Å at 90° (1.34 nm²) that is 30 Å high.", "dft": "Plane-wave PAW DFT in our DFT code, with a cutoff of 540 eV (around which the plane waves fade out), the Γ point alone, Gaussian smearing of 0.01 eV and a dipole correction. Each gas is one molecule in a box, at the same cutoff. Structures were converged on r²SCAN+rVV10's own forces, to 0.03 eV/Å unless a doubt says otherwise, by our optimiser, in which a learned potential only chooses the next point. Each energy is then a single point with a search for lower electronic states, magnetic ones included. The values in HSE06-D3(BJ), rev-vdW-DF2, RPBE and ωB97M-V are such single points on r²SCAN+rVV10's structures, and not those methods' own minima or saddles. RPBE has no dispersion term, so can put a state that dispersion binds, as it does a large adsorbed molecule, far too high.", "search": "Paths were searched with the potential PET-MAD (PET-MAD-S 1.6, learned from r²SCAN without spin), with D3(BJ) added. From 30 choices of reacting atoms it relaxed 224 poses with the bonds half made, tried to climb from 32 of them to saddles, and drove the bonds from 20 other starts, and found 38 paths, repeats included. The choices were of these sorts: at an OH bonded to one Zn, with that group's own hydrogen; at an OH₂ bonded to one Zn, with that group's own hydrogen; at an OH bonded to three Zn, with that group's own hydrogen; at an OH₂ bonded to one Zn, with the proton of a neighbour, an OH bonded to one Zn; at an OH bonded to three Zn, with the proton of a neighbour, an OH bonded to one Zn; at an OH bonded to one Zn, with the proton of a neighbour, an OH bonded to three Zn; at an OH bonded to one Zn, with the proton of a neighbour, an OH₂ bonded to one Zn; at an OH₂ bonded to one Zn, with that group's own hydrogen, from a start that also touches an O atom bonded to three Zn; and 4 more. A second learned potential made 192 further searches for saddles and relaxed 200 poses of the adsorbed gas. The path that is given began as the second potential's proposal. 10 of the lowest paths were then tried in DFT. The record gives one that runs downhill from the gas if there is one, and otherwise the lowest, preferring those without side reactions. Each saddle has a negative curvature in DFT, and was followed down on both sides. A lower path, or another reaction altogether, may exist. Any barrier between the gas and the path's start wasn't searched for in DFT.", "zero_point_terms": "They are harmonic, from the vibrations of 18 atoms at and around the reacting bonds, with all the others held. Each is for r²SCAN+rVV10's own states, and needn't suit a method whose value is between others. None is given for a value whose free molecule isn't wholly among those atoms.", "warnings": "The optimiser's points go through the program's interface for dynamics, which can warn of a trajectory's energy whenever the search jumps to an unrelated structure. A real change of electronic state at a given structure shows against its single point, and is then listed as a doubt."}, "known_errors": ["This sort of step missed our check against measurements. Against 4 measured apparent activation energies, of silanes with silica's OH and of water with Al–CH₃, with zero-point terms added, r²SCAN+rVV10 was off by 0.27 eV on average (31% of their mean size), and too low in 2. On the same structures the error was 0.26 eV (30%) in HSE06-D3(BJ), 0.28 eV (33%) in rev-vdW-DF2, 0.48 eV (56%) in RPBE. Of 5 differences over 0.3 eV between those cases, r²SCAN+rVV10 had the right sign in 3, and was off by 0.45 eV (55%) on average. One reference was measured in supercritical CO₂, and one is our slope through two measured rates. No barrier of a metal precursor, or on a nitride, was checked. As a rough test of energies, one molecule's ligand exchanges in r²SCAN+rVV10 released this share of a whole cycle's measured heat, which includes the film's condensation: 72% for Al₂O₃.", "In 97 random steps of this kind, searched with one potential, a second search with twice the tries found a path more than 0.1 eV lower, or one with no barrier, in 16, where barriers averaged 0.9 eV. Three slower ones hadn't ended, and neither search can find a mechanism that wasn't among its routes.", "On our structures, mostly of non-metals, VASP's single points repeated 133 of r²SCAN+rVV10's barriers to 0.008 eV on average (1% of their mean size), and 159 reaction energies to 0.012 eV (1%). A finer k-mesh moved such values by under 0.01 eV on average (under 1%), and by 0.17 eV at most.", "Energies are electronic ones, extrapolated to no smearing, with no zero-point, thermal or entropy terms and no spin–orbit coupling. They hold for this slab and coverage, and the slab's size wasn't varied for this case."], "reacting_bonds": {"site_and_mechanism": "at an OH bonded to one Zn, with the proton of a neighbour, an OH₂ bonded to one Zn", "bonds_to_form": ["H169–C179", "Zn177–O164"], "bonds_to_break": ["O162–H169", "Zn177–C179"]}, "outcome": "One saddle was found on the path.", "values": [{"quantity": "barrier", "definition": "The energy of the saddle less that of the adsorbed complex. The path itself starts 0.03 eV above the latter, and no barrier between those two was calculated.", "eV": {"r²SCAN+rVV10": 0.48, "HSE06-D3(BJ)": 0.55, "rev-vdW-DF2": 0.57, "RPBE": 0.57, "ωB97M-V": 0.61}, "agreement": "The slab's 4 methods with dispersion span 0.13 eV, or 27% of r²SCAN+rVV10's value.", "zero_point_term_to_add_eV": {"r²SCAN+rVV10": -0.1}}, {"quantity": "saddle's energy from the gas", "definition": "The energy of the saddle less that of the reactants apart. It's negative where the saddle lies below the gas's level.", "eV": {"r²SCAN+rVV10": -0.36, "HSE06-D3(BJ)": -0.22, "rev-vdW-DF2": 0.01, "RPBE": 1.14, "ωB97M-V": -0.18}, "agreement": "The slab's 4 methods with dispersion lie on both sides of zero, and span 0.37 eV, or 103% of r²SCAN+rVV10's value. RPBE, without dispersion, has the opposite sign to r²SCAN+rVV10."}, {"quantity": "reverse barrier", "definition": "The energy of the saddle less that of the path's end.", "eV": {"r²SCAN+rVV10": 1.55, "HSE06-D3(BJ)": 1.58, "rev-vdW-DF2": 1.51, "RPBE": 1.68, "ωB97M-V": 1.69}, "agreement": "The slab's 4 methods with dispersion span 0.18 eV, or 12% of r²SCAN+rVV10's value.", "zero_point_term_to_add_eV": {"r²SCAN+rVV10": -0.13}}, {"quantity": "largest rise", "definition": "Each method's own largest rise from one state to a later one, between the reactants and the products, among the states that it calculated. In r²SCAN+rVV10 it's from the adsorbed complex to the saddle.", "eV": {"r²SCAN+rVV10": 0.48, "HSE06-D3(BJ)": 0.55, "rev-vdW-DF2": 0.57, "RPBE": 1.14, "ωB97M-V": 0.61}, "agreement": "The slab's 4 methods with dispersion span 0.13 eV, or 27% of r²SCAN+rVV10's value.", "zero_point_term_to_add_eV": {"r²SCAN+rVV10": -0.1}}, {"quantity": "adsorption energy", "definition": "The energy of the adsorbed complex less that of the reactants apart. It's negative where the gas binds, before it reacts. Only places near the reacting sites were searched.", "eV": {"r²SCAN+rVV10": -0.84, "HSE06-D3(BJ)": -0.77, "rev-vdW-DF2": -0.56, "RPBE": 0.57, "ωB97M-V": -0.79}, "agreement": "The slab's 4 methods with dispersion agree on the sign, and span 0.28 eV, or 33% of r²SCAN+rVV10's value. RPBE, without dispersion, has the opposite sign to r²SCAN+rVV10."}, {"quantity": "reaction energy", "definition": "The energy of the products apart less that of the reactants apart. It's negative where the step releases energy. The surface after was relaxed from this path's end, and may not be in its lowest form.", "eV": {"r²SCAN+rVV10": -1.6, "HSE06-D3(BJ)": -1.54, "rev-vdW-DF2": -1.3, "RPBE": -0.84, "ωB97M-V": -1.57}, "agreement": "The slab's 4 methods with dispersion agree on the sign, and span 0.30 eV, or 19% of r²SCAN+rVV10's value. RPBE, without dispersion, has the same sign as r²SCAN+rVV10."}, {"quantity": "reaction energy to the lowest product found", "definition": "The same equation's energy, to the lowest product of a separate search over sites and conformers, which a learned potential proposed and DFT relaxed. No path to that product was calculated. This case's series take this value. Its route or site, before it relaxed: at an OH bonded to three Zn, with that group's own hydrogen. In it O138 is bonded to Zn177, Zn125, Zn149 and Zn133; Zn177 is bonded to O138, C179 and O165.", "eV": {"r²SCAN+rVV10": -1.86, "HSE06-D3(BJ)": -1.78, "rev-vdW-DF2": -1.55, "RPBE": -1.03, "ωB97M-V": -1.77}, "agreement": "The slab's 4 methods with dispersion agree on the sign, and span 0.31 eV, or 17% of r²SCAN+rVV10's value. RPBE, without dispersion, has the same sign as r²SCAN+rVV10."}, {"quantity": "reaction energy before anything leaves", "definition": "The energy of the path's end less that of the reactants apart.", "eV": {"r²SCAN+rVV10": -1.91, "HSE06-D3(BJ)": -1.8, "rev-vdW-DF2": -1.5, "RPBE": -0.54, "ωB97M-V": -1.87}, "agreement": "The slab's 4 methods with dispersion agree on the sign, and span 0.41 eV, or 21% of r²SCAN+rVV10's value. RPBE, without dispersion, has the same sign as r²SCAN+rVV10."}, {"quantity": "desorption energy of what leaves", "definition": "The energy of the products apart less that of the path's end. It includes the surface's relaxation afterwards, and no barrier to it was searched for.", "eV": {"r²SCAN+rVV10": 0.31, "HSE06-D3(BJ)": 0.26, "rev-vdW-DF2": 0.2, "RPBE": -0.29, "ωB97M-V": 0.3}, "agreement": "The slab's 4 methods with dispersion agree on the sign, and span 0.11 eV, or 35% of r²SCAN+rVV10's value. RPBE, without dispersion, has the opposite sign to r²SCAN+rVV10.", "zero_point_term_to_add_eV": {"r²SCAN+rVV10": -0.03}}], "rate_constants": {"about": "log₁₀ of rates in s⁻¹ over one saddle at one site, by harmonic transition-state theory. Each takes its method's energies, and r²SCAN+rVV10's quantum vibrations of the atoms that the zero-point terms cover, with those under 50 cm⁻¹ raised to that. The spread is that of the methods with dispersion. It isn't the whole error, since tunnelling, other paths, anharmonic motion and the other atoms' entropy are left out. None is given where a barrier is too low for the theory, or from a molecule that the method binds by under 3kT. They haven't been checked against measurements, and aren't rates of growth or etching.", "tables": [{"of": "From the adsorbed complex over the saddle. The molecule can desorb instead, so this doesn't rank gases by how readily they react.", "rates": [{"celsius": 100, "log10_per_second": {"r²SCAN+rVV10": 7.9, "HSE06-D3(BJ)": 7.0, "rev-vdW-DF2": 6.7, "RPBE": null, "ωB97M-V": 6.2}, "spread_in_decades": 1.7}, {"celsius": 200, "log10_per_second": {"r²SCAN+rVV10": 9.1, "HSE06-D3(BJ)": 8.4, "rev-vdW-DF2": 8.1, "RPBE": null, "ωB97M-V": 7.7}, "spread_in_decades": 1.4}, {"celsius": 300, "log10_per_second": {"r²SCAN+rVV10": 9.8, "HSE06-D3(BJ)": 9.3, "rev-vdW-DF2": 9.1, "RPBE": null, "ωB97M-V": 8.7}, "spread_in_decades": 1.1}, {"celsius": 400, "log10_per_second": {"r²SCAN+rVV10": 10.4, "HSE06-D3(BJ)": 9.9, "rev-vdW-DF2": 9.7, "RPBE": null, "ωB97M-V": 9.4}, "spread_in_decades": 1.0}]}, {"of": "Backwards from the path's end over the saddle. The molecule can desorb instead, so this doesn't rank gases by how readily they react.", "rates": [{"celsius": 100, "log10_per_second": {"r²SCAN+rVV10": -7.2, "HSE06-D3(BJ)": -7.5, "rev-vdW-DF2": -6.6, "RPBE": null, "ωB97M-V": -9.2}, "spread_in_decades": 2.6}, {"celsius": 200, "log10_per_second": {"r²SCAN+rVV10": -3.2, "HSE06-D3(BJ)": -3.4, "rev-vdW-DF2": -2.7, "RPBE": null, "ωB97M-V": -4.7}, "spread_in_decades": 2.0}, {"celsius": 300, "log10_per_second": {"r²SCAN+rVV10": -0.6, "HSE06-D3(BJ)": -0.7, "rev-vdW-DF2": -0.1, "RPBE": null, "ωB97M-V": -1.8}, "spread_in_decades": 1.7}, {"celsius": 400, "log10_per_second": {"r²SCAN+rVV10": 1.3, "HSE06-D3(BJ)": 1.1, "rev-vdW-DF2": null, "RPBE": null, "ωB97M-V": 0.2}}]}]}, "states": {"about": "All of these are r²SCAN+rVV10's, unless a key names another method. An atom's number is its place in the cell, and a bonded neighbour is any atom within about 1.3 times the sum of the covalent radii, which at a saddle can be a mere contact. Energies count from the surface before the step, with any arriving gas far away. An imaginary wavenumber is from DFT's curvature along a direction that the optimiser's model gave, so its size is a lower limit. Stiff vibrations are the harmonic ones above 1300 cm⁻¹, of the atoms around the reacting bonds alone. A slab's gap and edges are those of the whole thin slab at its k-points, surface states and underside included, so they aren't the material's own. Where a molecule has no bound empty level, its LUMO is a state of its box. The dipole is the whole cell's, and is positive where its positive end is on top.", "in_order": [{"state": "the surface before the step", "is": "a minimum", "lengths_Å": {"O162–H169": 1.0}, "stiff_vibrations_per_cm": [1697, 3006, 3071, 3840], "bonded_neighbours_Å": {"O162": "H169 1.00, H159 1.00, Zn141 2.02", "O164": "H173 0.96, Zn149 1.93", "H169": "O162 1.00"}, "bader_charges_e": {"O162": -1.26, "O164": -1.25, "H169": 0.64}, "gap_eV": {"r²SCAN+rVV10": 1.8, "HSE06-D3(BJ)": 3.14}, "band_edges_from_the_vacuum_eV": {"r²SCAN+rVV10": {"highest_filled": -5.87, "lowest_empty": -4.07}, "HSE06-D3(BJ)": {"highest_filled": -6.81, "lowest_empty": -3.67}}, "dipole_e_Å": -0.04}, {"state": "the arriving gas", "is": "a molecule of ZnC₄H₁₀", "lengths_Å": {"Zn177–C179": 1.93}, "bonded_neighbours_Å": {"Zn177": "C186 1.93, C179 1.93", "C179": "H184 1.10, H183 1.10, C178 1.53, Zn177 1.93"}, "bader_charges_e": {"Zn177": 0.78, "C179": -0.31}, "homo_lumo_gap_eV": {"r²SCAN+rVV10": 5.15, "HSE06-D3(BJ)": 5.59}}, {"state": "the adsorbed complex", "is": "a minimum off the path, the lowest that was found with the gas whole, which may lie at another site", "energy_eV": -0.84, "lengths_Å": {"Zn177–C179": 1.96, "Zn177–O162": 2.4, "Zn177–H176": 2.39}, "bonded_neighbours_Å": {"O162": "H169 1.01, H159 1.03, Zn141 2.05", "H176": "O168 0.97", "Zn177": "C186 1.95, C179 1.96", "C179": "H183 1.10, H184 1.10, C178 1.53, Zn177 1.96"}, "bader_charges_e": {"O162": -1.28, "H176": 0.57, "Zn177": 0.85, "C179": -0.32, "sum over the atoms from the gas": 0.0}, "gap_eV": {"r²SCAN+rVV10": 1.25, "HSE06-D3(BJ)": 2.16}, "dipole_e_Å": -0.18}, {"state": "the path's start", "is": "a minimum", "energy_eV": -0.8, "lengths_Å": {"H169–C179": 2.12, "Zn177–O164": 2.14, "O162–H169": 0.98, "Zn177–C179": 1.98}}, {"state": "the saddle", "is": "a saddle", "energy_eV": -0.36, "lengths_Å": {"H169–C179": 1.41, "Zn177–O164": 1.98, "O162–H169": 1.26, "Zn177–C179": 2.11}, "angles_deg": {"O162–H169–C179": 161, "Zn177–C179–H169": 62, "C179–Zn177–O164": 105}, "imaginary_wavenumber_per_cm": 1093, "bonded_neighbours_Å": {"O162": "H159 0.98, Zn141 1.94", "O164": "H173 0.97, Zn149 1.94, Zn177 1.98", "H169": "Zn177 1.92", "Zn177": "H169 1.92, C186 1.95, C179 2.11, O164 1.98", "C179": "H184 1.09, H183 1.11, C178 1.53, Zn177 2.11"}, "bader_charges_e": {"O162": -1.25, "O164": -1.26, "H169": 0.43, "Zn177": 0.99, "C179": -0.36}, "gap_eV": {"r²SCAN+rVV10": 1.75, "HSE06-D3(BJ)": 2.74}, "dipole_e_Å": 0.06}, {"state": "the path's end", "is": "a minimum", "energy_eV": -1.91, "lengths_Å": {"H169–C179": 1.09, "Zn177–O164": 2.02, "O162–H169": 2.86, "Zn177–C179": 2.99}, "bonded_neighbours_Å": {"O162": "H159 0.99, Zn177 1.91, Zn141 1.96", "O164": "H173 0.96, Zn149 1.94, Zn177 2.02", "H169": "C179 1.09", "Zn177": "O162 1.91, O164 2.02, C186 1.95", "C179": "H184 1.09, H169 1.09, H183 1.09, C178 1.52"}, "bader_charges_e": {"O162": -1.26, "O164": -1.25, "H169": -0.02, "Zn177": 1.05, "C179": 0.03}, "gap_eV": {"r²SCAN+rVV10": 1.75, "HSE06-D3(BJ)": 2.73}, "dipole_e_Å": 0.0, "other_bonds_since_the_reactants": "O162–Zn177 formed"}, {"state": "the surface after the step", "is": "a minimum", "lengths_Å": {"Zn177–O164": 2.02}, "stiff_vibrations_per_cm": [1447, 3016, 3054, 3317, 3795], "bonded_neighbours_Å": {"O162": "H159 0.99, Zn177 1.90, Zn141 1.96", "O164": "H173 0.96, Zn149 1.94, Zn177 2.02", "Zn177": "O162 1.90, O164 2.02, C186 1.94"}, "bader_charges_e": {"O162": -1.26, "O164": -1.26, "Zn177": 1.04}, "gap_eV": {"r²SCAN+rVV10": 1.78, "HSE06-D3(BJ)": 2.79}, "band_edges_from_the_vacuum_eV": {"r²SCAN+rVV10": {"highest_filled": -5.87, "lowest_empty": -4.09}, "HSE06-D3(BJ)": {"highest_filled": -6.49, "lowest_empty": -3.7}}, "dipole_e_Å": -0.06, "other_bonds_since_the_reactants": "O162–Zn177 formed"}, {"state": "the leaving gas", "is": "a molecule of C₂H₆", "lengths_Å": {"H169–C179": 1.09}, "bonded_neighbours_Å": {"H169": "C179 1.09", "C179": "H169 1.09, H183 1.09, H184 1.09, C178 1.52"}, "bader_charges_e": {"H169": -0.02, "C179": 0.06}, "homo_lumo_gap_eV": {"r²SCAN+rVV10": 8.37, "HSE06-D3(BJ)": 8.77}}]}, "structures": {"about": "Positions in Å of the reacting groups and the atoms that hold them, with the vacuum along +z. The slab is periodic in its plane, so two bonded atoms may be printed a cell apart. The minima and saddles are r²SCAN+rVV10's.", "the path's start": "Zn141 4.85 7.85 17.68; Zn149 1.58 7.71 17.79; H159 4.92 5.69 18.88; O162 5.05 6.62 19.28; O164 1.32 6.61 19.36; H169 4.46 6.73 20.05; H173 0.38 6.62 19.61; Zn177 2.43 6.01 21.08; C178 3.04 8.93 20.84; C179 3.38 7.66 21.63; H180 3.43 9.84 21.32; H181 3.46 8.91 19.83; H182 1.96 9.05 20.73; H183 2.99 7.76 22.65; H184 4.46 7.58 21.78; C185 0.36 3.89 20.97; C186 1.84 4.15 21.27; H187 0.10 4.12 19.93; H188 0.05 2.85 21.14; H189 -0.30 4.51 21.59; H190 2.07 3.81 22.29; H191 2.47 3.53 20.62", "the saddle": "Zn141 4.84 7.83 17.77; Zn149 1.60 7.74 17.73; H159 4.87 5.81 19.10; O162 4.86 6.75 19.39; O164 1.36 6.91 19.47; H169 4.19 6.99 20.44; H173 0.42 6.83 19.69; Zn177 2.56 6.04 20.79; C178 3.77 9.06 21.05; C179 3.70 7.63 21.59; H180 3.77 9.81 21.84; H181 4.69 9.20 20.47; H182 2.93 9.28 20.39; H183 2.81 7.56 22.25; H184 4.54 7.40 22.24; C185 0.60 3.90 21.08; C186 2.10 4.20 21.21; H187 0.23 4.03 20.05; H188 0.33 2.88 21.38; H189 -0.01 4.56 21.70; H190 2.43 3.98 22.23; H191 2.68 3.52 20.58", "the path's end": "Zn141 4.80 7.82 17.81; Zn149 1.61 7.74 17.72; H159 4.98 5.80 18.93; O162 4.70 6.64 19.37; O164 1.65 6.77 19.40; H169 4.25 7.52 22.05; H173 0.82 6.77 19.89; Zn177 3.22 5.89 20.32; C178 3.42 9.35 21.24; C179 3.41 8.19 22.22; H180 2.59 10.03 21.42; H181 4.34 9.93 21.31; H182 3.34 9.00 20.21; H183 2.48 7.60 22.15; H184 3.47 8.53 23.26; C185 1.16 4.15 21.43; C186 2.68 4.38 21.42; H187 0.76 3.99 20.43; H188 0.87 3.29 22.04; H189 0.62 5.01 21.84; H190 3.04 4.54 22.44; H191 3.19 3.48 21.06"}, "run_times": ["search for the step's paths with the learned potential PET-MAD and D3(BJ) (191 atoms): 8,570 s on 16 vCPUs (AMD EPYC).", "first guesses at the step's saddles with the learned potential PET-MAD and D3(BJ) (191 atoms): 648 s on 16 vCPUs (AMD EPYC).", "searches for saddles and their ends with a learned potential, and not DFT, 3 runs (191 atoms): 40 to 240 s each on one shared H100.", "turning groups about their bonds, with no energies: 5 s on 4 vCPUs (AMD EPYC).", "relaxations with a learned potential, and not DFT, 2 runs (183 to 191 atoms): 42 to 55 s each on one shared H100.", "checks of the proposed structures with the learned potential PET-MAD and D3(BJ), 2 runs (191 atoms): 66 to 395 s each on 8 vCPUs (AMD EPYC).", "r²SCAN+rVV10 relaxation in our DFT code, with the learned potential PET-MAD choosing the steps, 10 runs (176 to 191 atoms): 45 to 326 s each on 16 vCPUs (AMD EPYC, Intel Xeon).", "r²SCAN+rVV10 single point in our DFT code, with a search for lower electronic states, 13 runs (176 to 191 atoms): 79 to 388 s each on 16 vCPUs (AMD EPYC, Intel Xeon, Intel Xeon 6975P-C).", "r²SCAN+rVV10 relaxation of a molecule in our DFT code, with the learned potential PET-MAD choosing the steps, 3 runs (8 to 15 atoms): 21 to 30 s each on 8 vCPUs (AMD EPYC).", "r²SCAN+rVV10 single point of a molecule in our DFT code, with a search for lower electronic states, 3 runs (8 to 15 atoms): 21 to 37 s each on 8 vCPUs (AMD EPYC).", "r²SCAN+rVV10 search for saddles and their ends in our DFT code, with the learned potential PET-MAD choosing the steps (191 atoms): 2,612 s on 16 vCPUs (Intel Xeon).", "search for the lowest product with the learned potential PET-MAD and D3(BJ) (191 atoms): 749 s on 16 vCPUs (AMD EPYC).", "rev-vdW-DF2 single point in our DFT code, with a search for lower electronic states, 2 runs (176 to 183 atoms): 76 to 78 s each on 16 vCPUs (AMD EPYC).", "RPBE single point in our DFT code, with a search for lower electronic states, 2 runs (176 to 183 atoms): 50 to 53 s each on 16 vCPUs (AMD EPYC, Intel Xeon).", "HSE06-D3(BJ) single point in our DFT code, with a search for lower electronic states, 2 runs (176 to 183 atoms): 21 to 26 s each on one H100.", "ωB97M-V single point in our DFT code, with a search for lower electronic states, 2 runs (176 to 183 atoms): 43 to 55 s each on one H100.", "rev-vdW-DF2 single point of a molecule in our DFT code, with a search for lower electronic states, 2 runs (8 to 15 atoms): 12 to 21 s each on 8 vCPUs (AMD EPYC).", "RPBE single point of a molecule in our DFT code, with a search for lower electronic states, 2 runs (8 to 15 atoms): 7 to 12 s each on 8 vCPUs (AMD EPYC).", "HSE06-D3(BJ) single point of a molecule in our DFT code, with a search for lower electronic states, 2 runs (8 to 15 atoms): 20 to 31 s each on 8 vCPUs (AMD EPYC).", "ωB97M-V single point of a molecule in our DFT code, with a search for lower electronic states, 2 runs (8 to 15 atoms): 33 to 85 s each on 8 vCPUs (AMD EPYC).", "rev-vdW-DF2 single points on 4 structures in our DFT code, with a search for lower electronic states (191 atoms): 274 s on 16 vCPUs (AMD EPYC).", "RPBE single points on 4 structures in our DFT code, with a search for lower electronic states (191 atoms): 244 s on 16 vCPUs (AMD EPYC).", "HSE06-D3(BJ) single points on 4 structures in our DFT code, with a search for lower electronic states (191 atoms): 71 s on one H100.", "ωB97M-V single points on 4 structures in our DFT code, with a search for lower electronic states (191 atoms): 171 s on one H100.", "r²SCAN+rVV10 force constants by finite differences in our DFT code, 5 runs (176 to 191 atoms): 352 to 2,140 s each on 16 vCPUs (AMD EPYC, Intel Xeon).", "r²SCAN+rVV10 force constants by finite differences in our DFT code, 2 runs (8 to 15 atoms): 101 to 366 s each on 8 vCPUs (AMD EPYC)."]}